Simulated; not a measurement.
{"material": "PdSn on O-terminated diamond(001)", "family": "contacts to diamond", "design": {"semiconductor": "diamond", "face": "(001)", "contact": "PdSn", "termination": "O"}, "name": "PdSn on O-terminated diamond(001)", "semiconductor": "diamond", "semiconductor_face": "(001)", "contact": "PdSn", "contact_structure": "relaxed from COD 9008938", "contact_space_group": "Pnma", "spin": "none, so any magnetic order is left out", "terminating_element": "O", "segregated_element": null, "method": "Periodic cells of alternating semiconductor and contact, each with two interfaces and its own orientation of the contact, which takes the strain. The learned potential PET-MAD chose each cell's endings and arrangement. Our DFT code then relaxed all but the semiconductor's middle in r²SCAN (PAW, 480 eV). A barrier joins r²SCAN's Fermi level to the bulk's HSE06 band edges through the electrostatic potential in that middle, with spin–orbit coupling in the valence edge. It and the interface energy are means of the cell's two interfaces. The interface energy is against the bulk semiconductor and the strained contact, whose strain energy is the learned potential's, at the chemical potentials given, which are in the middle of any range that is left free, and against the pure element for any added atoms. That with no reservoir has each cell at the potentials that favour it least, of those that the two crystals allow. A relaxation has settled once its forces are under 0.12 eV/Å and the next step promises under 0.03 eV, or once they are under 0.35 eV/Å and two steps have gained under 0.03 eV.", "check_against_measurements": {"summary": "This method failed its comparison with measurements on such contacts. Against published hole barriers of 38 contacts on bare or terminated diamond, it was 0.62 eV off (root mean square), and 0.31 eV too high on average. The difference between two contacts or terminations was 0.66 eV off, which ties with the 0.67 eV of predicting none. Compounds and interface energies are unchecked. That comparison came before terminated faces were made to keep their order, and a rerun of most of those cases was no better. The calculated gap is 5.30 eV, against a measured 5.47 (as quoted by Baumann and Nemanich, Journal of Applied Physics 83, 2072, 1998). So these values are this method's, and aren't known to be a real contact's.", "properties": {}}, "notes": ["the interface energy includes the added atoms' binding, against their own gas or crystal, so it can be negative", "every interface is clean and at 0 K; the search lets the outer 3 to 4 Å of each crystal mix, which for a reactive metal can take up most or all of the contact, as that may be only 11 Å thick", "the search is short and can miss the lowest arrangement, and the barriers have no image lowering or band bending", "the k-mesh is shifted to leave out the zone's centre, so states at a band's very edge aren't sampled; a negative barrier means that the Fermi level lies in the band, and its size is rough", "VASP supplied the band edges' small steps from the k-mesh to the true extrema, and the spin–orbit shift", "each face has one terminating atom for each of its outer atoms, and the search favoured arrangements that keep that layer on it under the contact"], "electron_barrier_eV": 2.89, "hole_barrier_eV": 2.41, "hse06_band_gap_eV": 5.3, "interface_energy_J_per_m2": -1.15, "interface_energy_with_no_reservoir_J_per_m2": -0.89, "values_are": "means over the cells", "cells_without_a_result": 0, "barrier_standard_error_eV": 0.37, "barrier_standard_error_is": "from the 0.52 eV by which such a contact's cells usually scatter", "chemical_potentials_against_the_elements_eV": {"C": 0.0, "Pd": -0.57, "Sn": -0.57}, "cells": [{"contact_face": "(100)", "contact_strains_percent": [6.5, -6.1], "area_angstrom2": 50.7, "formula": "C184O16Pd16Sn20", "electron_barrier_eV": 3.05, "hole_barrier_eV": 2.25, "interface_energy_J_per_m2": -1.31, "k_mesh": [4, 4, 1], "largest_force_eV_per_angstrom": 0.262, "relaxation_settled": true, "thickest_mixed_layer_angstrom": 0.0, "contact_atoms": 36, "contact_atoms_over_3.6_angstrom_from_the_semiconductors": 30, "structure_from_the_learned_potential": {"lattice_angstrom": [[-5.035, 5.035, 0.0], [-2.518, -7.553, 0.0], [0.867, -4.952, 37.836]], "species": ["Sn", "Sn", "Pd", "Pd", "Pd", "Pd", "Sn", "Sn", "Sn", "Sn", "O", "O", "O", "O", "O", "O", "O", "O", "C", "C", "C", "C", "C", "C", "C", "C", "C", "C", "C", "C", "C", "C", "C", "C", "C", "C", "C", "C", "C", "C", "C", "C", "C", "C", "C", "C", "C", "C", "C", "C", "C", "C", "C", "C", "C", "C", "C", "C", "C", "C", "C", "C", "C", "C", "C", "C", "C", "C", "C", "C", "C", "C", "C", "C", "C", "C", "C", "C", "C", "C", "C", "C", "C", "C", "C", "C", "C", "C", "C", "C", "C", "C", "C", "C", "C", "C", "C", "C", "C", "C", "C", "C", "C", "C", "C", "C", "C", "C", "C", "C", "C", "C", "C", "C", "C", "C", "C", "C", "C", "C", "C", "C", "C", "C", "C", "C", "C", "C", "C", "C", "C", "C", "C", "C", "C", "C", "C", "C", "C", "C", "C", "C", "C", "C", "C", "C", "C", "C", "C", "C", "C", "C", "C", "C", "C", "C", "C", "C", "C", "C", "C", "C", "C", "C", "C", "C", "C", "C", "C", "C", "C", "C", "C", "C", "C", "C", "C", "C", "C", "C", "C", "C", "C", "C", "C", "C", "C", "C", "C", "C", "C", "C", "C", "C", "C", "C", "C", "C", "C", "C", "C", "C", "O", "O", "O", "O", "O", "O", "O", "O", "Sn", "Sn", "Sn", "Sn", "Pd", "Pd", "Pd", "Pd", "Sn", "Sn", "Sn", "Sn", "Pd", "Pd", "Pd", "Pd", "Sn", "Sn", "Sn", "Sn", "Pd", "Pd", "Pd", "Pd", "Sn", "Sn"], "cartesian_positions_angstrom": [[-1.387, -0.835, -15.58], [-2.78, -4.631, -15.437], [-3.809, -0.244, -14.384], [-5.359, -4.217, -14.149], [-7.125, -1.894, -14.133], [-5.764, 2.017, -14.182], [-3.304, -2.59, -13.245], [-1.926, 1.113, -13.004], [-5.778, -0.173, -12.567], [-4.435, 3.063, -11.901], [-5.166, 1.251, -11.047], [-2.598, 1.796, -11.007], [-5.035, -1.237, -11.025], [-5.015, -3.468, -10.913], [-2.542, -0.292, -10.576], [-2.533, -4.975, -10.544], [-2.479, -7.33, -10.549], [-2.507, -2.582, -10.535], [-2.554, 1.038, -9.904], [-5.006, 3.942, -9.868], [-5.054, -0.826, -9.742], [-5.072, 0.836, -9.729], [-2.527, -1.357, -9.719], [-2.52, -3.776, -9.718], [-2.523, -6.22, -9.706], [-5.026, -3.668, -9.714], [-3.791, 1.184, -8.949], [-6.309, -3.732, -8.938], [-1.23, -1.271, -8.928], [-1.29, 1.253, -8.924], [-3.783, -3.768, -8.876], [-3.791, -1.243, -8.871], [-6.3, 1.214, -8.863], [-6.303, -1.18, -8.86], [-3.788, 2.51, -8.072], [-1.223, -2.528, -8.031], [-1.258, -0.002, -8.019], [-3.814, -5.042, -8.014], [-6.282, -2.481, -8.013], [-3.798, -2.501, -7.993], [-3.751, -0.007, -7.975], [-6.329, 0.007, -7.938], [-2.537, 2.517, -7.141], [-5.03, 2.512, -7.138], [-5.036, 5.045, -7.129], [-2.516, -2.509, -7.124], [-5.042, -2.509, -7.11], [-2.511, 0.0, -7.103], [-5.034, 0.004, -7.09], [-2.544, -5.037, -7.096], [-5.032, 3.781, -6.24], [-2.519, 1.263, -6.23], [-5.049, -3.774, -6.234], [-2.531, -6.295, -6.218], [-2.514, -1.258, -6.222], [-5.027, 1.262, -6.224], [-2.53, -3.768, -6.224], [-5.038, -1.253, -6.214], [-1.255, -1.26, -5.338], [-6.297, 1.266, -5.337], [-3.783, 3.78, -5.339], [-3.776, 1.261, -5.336], [-3.777, -1.26, -5.332], [-6.301, -1.255, -5.332], [-1.265, 1.261, -5.336], [-3.786, -3.771, -5.336], [-1.258, -2.516, -4.447], [-3.776, 2.519, -4.449], [-1.258, 0.003, -4.448], [-3.776, 0.002, -4.445], [-6.295, 0.004, -4.447], [-6.294, -2.512, -4.447], [-3.776, -5.033, -4.448], [-3.777, -2.514, -4.445], [-2.518, -5.036, -3.561], [-2.518, -2.518, -3.561], [-2.518, 0.0, -3.561], [-5.036, -2.518, -3.561], [-5.036, 0.0, -3.561], [-5.036, 2.518, -3.561], [-2.518, -7.553, -3.561], [-5.036, -5.036, -3.561], [-2.518, -3.777, -2.67], [-2.518, -1.259, -2.67], [-2.518, 1.259, -2.67], [-5.036, -1.259, -2.67], [-5.036, 1.259, -2.67], [-5.036, 3.777, -2.67], [-2.518, -6.294, -2.67], [-5.036, -3.777, -2.67], [-6.294, -1.259, -1.78], [-6.294, 1.259, -1.78], [-1.259, -1.259, -1.78], [-3.777, -3.777, -1.78], [-3.777, -1.259, -1.78], [-3.777, 1.259, -1.78], [-6.294, -3.777, -1.78], [-1.259, 1.259, -1.78], [-6.294, 0.0, -0.89], [-1.259, -2.518, -0.89], [-1.259, 0.0, -0.89], [-3.777, -2.518, -0.89], [-3.777, 0.0, -0.89], [-3.777, 2.518, -0.89], [-6.294, -2.518, -0.89], [-3.777, -5.036, -0.89], [-5.036, -2.518, 0.0], [-5.036, 0.0, 0.0], [-5.036, 2.518, 0.0], [-2.518, -5.036, 0.0], [-2.518, -2.518, 0.0], [-2.518, 0.0, 0.0], [-5.036, -5.036, 0.0], [-2.518, -7.553, 0.0], [-5.036, -1.259, 0.89], [-5.036, 1.259, 0.89], [-5.036, 3.777, 0.89], [-2.518, -3.777, 0.89], [-2.518, -1.259, 0.89], [-2.518, 1.259, 0.89], [-5.036, -3.777, 0.89], [-2.518, -6.294, 0.89], [-3.777, -3.777, 1.78], [-3.777, -1.259, 1.78], [-3.777, 1.259, 1.78], [-6.294, -1.259, 1.78], [-6.294, 1.259, 1.78], [-1.259, -1.259, 1.78], [-1.259, 1.259, 1.78], [-6.294, -3.777, 1.78], [-3.777, -2.518, 2.67], [-3.777, 0.0, 2.67], [-3.777, 2.518, 2.67], [-6.294, 0.0, 2.67], [-1.259, -2.518, 2.67], [-1.259, 0.0, 2.67], [-3.777, -5.036, 2.67], [-6.294, -2.518, 2.67], [-2.518, -5.036, 3.561], [-2.518, -2.518, 3.561], [-2.518, 0.0, 3.561], [-5.036, -2.518, 3.561], [-5.036, 0.0, 3.561], [-5.036, 2.518, 3.561], [-2.518, -7.553, 3.561], [-5.036, -5.036, 3.561], [-5.038, -3.777, 4.449], [-2.52, 1.255, 4.449], [-5.036, 3.775, 4.452], [-2.521, -6.295, 4.447], [-5.039, -1.258, 4.449], [-2.516, -3.775, 4.451], [-5.036, 1.258, 4.45], [-2.518, -1.258, 4.449], [-3.778, -1.253, 5.333], [-3.778, -3.773, 5.332], [-6.297, -3.774, 5.341], [-1.259, 1.255, 5.334], [-6.301, -1.251, 5.336], [-3.779, 1.256, 5.336], [-1.258, -1.265, 5.34], [-6.291, 1.261, 5.343], [-3.778, -5.037, 6.211], [-3.777, -2.507, 6.219], [-3.78, 2.51, 6.226], [-3.781, 0.002, 6.231], [-1.259, -0.009, 6.226], [-6.3, -2.506, 6.224], [-6.29, 0.012, 6.236], [-1.259, -2.524, 6.242], [-2.52, 2.516, 7.088], [-5.032, -2.496, 7.091], [-2.517, -0.009, 7.111], [-2.523, -5.034, 7.104], [-0.006, -0.008, 7.126], [-2.526, -2.52, 7.125], [-5.028, 2.509, 7.14], [-5.032, 0.02, 7.141], [-5.039, -3.747, 7.941], [-2.509, 1.231, 7.98], [-2.531, -6.277, 7.992], [-2.551, -3.792, 8.004], [-5.024, -1.222, 8.01], [-2.512, -1.261, 8.017], [-5.023, 3.737, 8.033], [-5.024, 1.27, 8.074], [-3.849, -3.769, 8.856], [-6.246, -3.774, 8.869], [-6.296, -1.258, 8.872], [-1.268, 1.271, 8.874], [-3.763, -1.232, 8.923], [-1.244, -1.292, 8.928], [-1.305, -3.771, 8.934], [-3.698, 1.269, 8.965], [-3.854, -2.514, 9.709], [-6.396, -0.02, 9.702], [-6.269, -2.518, 9.719], [-1.162, 0.004, 9.723], [-4.214, -5.011, 9.741], [-3.346, 2.554, 9.74], [-1.427, -2.557, 9.863], [-3.569, 0.025, 9.922], [-2.734, -2.553, 10.546], [-5.079, -2.507, 10.537], [-7.472, -2.529, 10.532], [-2.215, 0.021, 10.594], [-6.586, -0.053, 10.894], [-4.315, 0.054, 11.026], [-3.784, -4.974, 11.014], [-3.741, 2.651, 11.07], [-5.528, 1.871, 11.824], [-4.788, -4.812, 12.734], [-3.71, -0.99, 13.07], [-2.628, -7.098, 13.183], [-6.382, 0.151, 13.812], [-1.198, -1.803, 14.062], [-3.979, 1.394, 14.254], [-5.361, -2.784, 14.335], [-2.932, -3.395, 15.46], [-1.858, 0.516, 15.67], [-5.611, -0.742, 16.176], [-4.375, 3.143, 16.203], [-3.028, -5.324, 17.369], [-1.905, -1.619, 17.331], [-4.838, -3.004, 17.392], [-3.785, 0.76, 17.495], [-4.924, 4.968, 18.58], [-6.229, 1.217, 18.688], [-3.722, -1.305, 19.289], [-2.431, 2.472, 19.219], [-2.48, -5.563, 20.419], [-1.169, -1.681, 20.402], [-5.663, -2.88, 20.564], [-4.316, 1.013, 20.564], [-1.834, 0.524, 21.798], [-3.094, -3.215, 21.628]]}, "structure_relaxed_in_r2scan": {"lattice_angstrom": [[-5.035, 5.035, 0.0], [-2.518, -7.553, 0.0], [0.836, -4.914, 37.779]], "species": ["Sn", "Sn", "Pd", "Pd", "Pd", "Pd", "Sn", "Sn", "Sn", "Sn", "O", "O", "O", "O", "O", "O", "O", "O", "C", "C", "C", "C", "C", "C", "C", "C", "C", "C", "C", "C", "C", "C", "C", "C", "C", "C", "C", "C", "C", "C", "C", "C", "C", "C", "C", "C", "C", "C", "C", "C", "C", "C", "C", "C", "C", "C", "C", "C", "C", "C", "C", "C", "C", "C", "C", "C", "C", "C", "C", "C", "C", "C", "C", "C", "C", "C", "C", "C", "C", "C", "C", "C", "C", "C", "C", "C", "C", "C", "C", "C", "C", "C", "C", "C", "C", "C", "C", "C", "C", "C", "C", "C", "C", "C", "C", "C", "C", "C", "C", "C", "C", "C", "C", "C", "C", "C", "C", "C", "C", "C", "C", "C", "C", "C", "C", "C", "C", "C", "C", "C", "C", "C", "C", "C", "C", "C", "C", "C", "C", "C", "C", "C", "C", "C", "C", "C", "C", "C", "C", "C", "C", "C", "C", "C", "C", "C", "C", "C", "C", "C", "C", "C", "C", "C", "C", "C", "C", "C", "C", "C", "C", "C", "C", "C", "C", "C", "C", "C", "C", "C", "C", "C", "C", "C", "C", "C", "C", "C", "C", "C", "C", "C", "C", "C", "C", "C", "C", "C", "C", "C", "C", "C", "O", "O", "O", "O", "O", "O", "O", "O", "Sn", "Sn", "Sn", "Sn", "Pd", "Pd", "Pd", "Pd", "Sn", "Sn", "Sn", "Sn", "Pd", "Pd", "Pd", "Pd", "Sn", "Sn", "Sn", "Sn", "Pd", "Pd", "Pd", "Pd", "Sn", "Sn"], "cartesian_positions_angstrom": [[-1.444, -0.86, -15.623], [-2.8, -4.691, -15.367], [-3.8, -0.253, -14.396], [-5.374, -4.244, -14.17], [-7.234, -2.032, -14.044], [-5.867, 1.995, -14.172], [-3.378, -2.625, -13.203], [-1.985, 1.106, -12.988], [-5.786, -0.23, -12.66], [-4.578, 3.09, -12.0], [-5.169, 1.228, -11.05], [-2.574, 1.808, -11.013], [-5.036, -1.228, -11.038], [-5.021, -3.441, -10.909], [-2.535, -0.276, -10.579], [-2.527, -4.98, -10.549], [-2.485, -7.321, -10.556], [-2.504, -2.58, -10.529], [-2.537, 1.054, -9.92], [-5.004, 3.943, -9.885], [-5.049, -0.839, -9.766], [-5.061, 0.836, -9.75], [-2.516, -1.348, -9.724], [-2.506, -3.784, -9.728], [-2.514, -6.216, -9.717], [-5.019, -3.66, -9.726], [-3.779, 1.181, -8.967], [-6.307, -3.742, -8.954], [-1.216, -1.276, -8.936], [-1.28, 1.25, -8.928], [-3.774, -3.775, -8.89], [-3.786, -1.25, -8.881], [-6.285, 1.213, -8.875], [-6.293, -1.189, -8.868], [-3.784, 2.5, -8.084], [-1.218, -2.532, -8.04], [-1.253, -0.008, -8.026], [-3.81, -5.044, -8.017], [-6.284, -2.494, -8.015], [-3.789, -2.512, -8.001], [-3.746, -0.007, -7.985], [-6.322, 0.008, -7.948], [-2.537, 2.518, -7.146], [-5.022, 2.508, -7.152], [-5.037, 5.036, -7.127], [-2.503, -2.51, -7.129], [-5.035, -2.514, -7.115], [-2.504, 0.002, -7.113], [-5.033, 0.003, -7.098], [-2.54, -5.042, -7.099], [-5.03, 3.767, -6.243], [-2.516, 1.264, -6.233], [-5.05, -3.777, -6.235], [-2.525, -6.299, -6.222], [-2.507, -1.258, -6.23], [-5.026, 1.264, -6.232], [-2.53, -3.774, -6.229], [-5.035, -1.257, -6.22], [-1.255, -1.266, -5.343], [-6.294, 1.26, -5.345], [-3.781, 3.774, -5.344], [-3.775, 1.262, -5.341], [-3.772, -1.263, -5.341], [-6.296, -1.258, -5.337], [-1.259, 1.259, -5.337], [-3.786, -3.769, -5.341], [-1.256, -2.521, -4.451], [-3.776, 2.518, -4.451], [-1.259, -0.003, -4.453], [-3.774, -0.002, -4.454], [-6.296, 0.0, -4.451], [-6.295, -2.518, -4.452], [-3.777, -5.033, -4.453], [-3.778, -2.514, -4.448], [-2.518, -5.036, -3.561], [-2.518, -2.518, -3.561], [-2.518, 0.0, -3.561], [-5.036, -2.518, -3.561], [-5.036, 0.0, -3.561], [-5.036, 2.518, -3.561], [-2.518, -7.553, -3.561], [-5.036, -5.036, -3.561], [-2.518, -3.777, -2.67], [-2.518, -1.259, -2.67], [-2.518, 1.259, -2.67], [-5.036, -1.259, -2.67], [-5.036, 1.259, -2.67], [-5.036, 3.777, -2.67], [-2.518, -6.294, -2.67], [-5.036, -3.777, -2.67], [-6.294, -1.259, -1.78], [-6.294, 1.259, -1.78], [-1.259, -1.259, -1.78], [-3.777, -3.777, -1.78], [-3.777, -1.259, -1.78], [-3.777, 1.259, -1.78], [-6.294, -3.777, -1.78], [-1.259, 1.259, -1.78], [-6.294, 0.0, -0.89], [-1.259, -2.518, -0.89], [-1.259, 0.0, -0.89], [-3.777, -2.518, -0.89], [-3.777, 0.0, -0.89], [-3.777, 2.518, -0.89], [-6.294, -2.518, -0.89], [-3.777, -5.036, -0.89], [-5.036, -2.518, 0.0], [-5.036, 0.0, 0.0], [-5.036, 2.518, 0.0], [-2.518, -5.036, 0.0], [-2.518, -2.518, 0.0], [-2.518, 0.0, 0.0], [-5.036, -5.036, 0.0], [-2.518, -7.553, 0.0], [-5.036, -1.259, 0.89], [-5.036, 1.259, 0.89], [-5.036, 3.777, 0.89], [-2.518, -3.777, 0.89], [-2.518, -1.259, 0.89], [-2.518, 1.259, 0.89], [-5.036, -3.777, 0.89], [-2.518, -6.294, 0.89], [-3.777, -3.777, 1.78], [-3.777, -1.259, 1.78], [-3.777, 1.259, 1.78], [-6.294, -1.259, 1.78], [-6.294, 1.259, 1.78], [-1.259, -1.259, 1.78], [-1.259, 1.259, 1.78], [-6.294, -3.777, 1.78], [-3.777, -2.518, 2.67], [-3.777, 0.0, 2.67], [-3.777, 2.518, 2.67], [-6.294, 0.0, 2.67], [-1.259, -2.518, 2.67], [-1.259, 0.0, 2.67], [-3.777, -5.036, 2.67], [-6.294, -2.518, 2.67], [-2.518, -5.036, 3.561], [-2.518, -2.518, 3.561], [-2.518, 0.0, 3.561], [-5.036, -2.518, 3.561], [-5.036, 0.0, 3.561], [-5.036, 2.518, 3.561], [-2.518, -7.553, 3.561], [-5.036, -5.036, 3.561], [-5.035, -3.776, 4.45], [-2.516, 1.257, 4.452], [-5.03, 3.775, 4.452], [-2.522, -6.293, 4.451], [-5.035, -1.258, 4.451], [-2.516, -3.775, 4.45], [-5.038, 1.258, 4.454], [-2.516, -1.259, 4.453], [-3.776, -1.253, 5.338], [-3.775, -3.774, 5.336], [-6.294, -3.776, 5.344], [-1.258, 1.252, 5.343], [-6.298, -1.252, 5.341], [-3.777, 1.255, 5.342], [-1.252, -1.263, 5.343], [-6.295, 1.263, 5.347], [-3.781, -5.037, 6.22], [-3.771, -2.507, 6.222], [-3.775, 2.51, 6.229], [-3.781, 0.0, 6.238], [-1.257, -0.014, 6.235], [-6.299, -2.508, 6.229], [-6.295, 0.012, 6.237], [-1.251, -2.523, 6.245], [-2.52, 2.511, 7.102], [-5.029, -2.495, 7.096], [-2.517, -0.015, 7.116], [-2.525, -5.029, 7.114], [-0.005, -0.013, 7.133], [-2.519, -2.518, 7.128], [-5.021, 2.501, 7.147], [-5.036, 0.019, 7.147], [-5.041, -3.747, 7.944], [-2.511, 1.226, 7.99], [-2.529, -6.278, 7.994], [-2.547, -3.785, 8.015], [-5.024, -1.224, 8.015], [-2.507, -1.266, 8.028], [-5.018, 3.732, 8.037], [-5.016, 1.267, 8.086], [-3.848, -3.775, 8.869], [-6.243, -3.784, 8.875], [-6.3, -1.261, 8.878], [-1.266, 1.266, 8.881], [-3.764, -1.238, 8.928], [-1.238, -1.3, 8.938], [-1.301, -3.767, 8.946], [-3.697, 1.264, 8.979], [-3.861, -2.519, 9.72], [-6.4, -0.022, 9.715], [-6.274, -2.524, 9.725], [-1.166, -0.0, 9.728], [-4.199, -5.017, 9.762], [-3.345, 2.552, 9.757], [-1.426, -2.554, 9.878], [-3.579, 0.016, 9.931], [-2.747, -2.558, 10.562], [-5.083, -2.497, 10.54], [-7.481, -2.549, 10.533], [-2.234, 0.021, 10.586], [-6.616, -0.049, 10.897], [-4.327, 0.05, 11.027], [-3.786, -5.008, 11.025], [-3.731, 2.657, 11.067], [-5.51, 1.945, 11.886], [-4.769, -4.802, 12.797], [-3.82, -0.995, 13.091], [-2.743, -7.082, 13.2], [-6.535, 0.21, 13.786], [-1.326, -1.741, 14.124], [-4.062, 1.384, 14.244], [-5.462, -2.754, 14.331], [-3.034, -3.368, 15.469], [-1.938, 0.579, 15.742], [-5.781, -0.716, 16.136], [-4.49, 3.097, 16.216], [-3.112, -5.237, 17.386], [-2.022, -1.593, 17.3], [-4.99, -2.966, 17.326], [-3.944, 0.711, 17.465], [-5.041, 5.008, 18.579], [-6.335, 1.268, 18.722], [-3.835, -1.294, 19.267], [-2.564, 2.505, 19.147], [-2.662, -5.573, 20.441], [-1.237, -1.652, 20.45], [-5.8, -2.899, 20.571], [-4.37, 1.057, 20.559], [-1.957, 0.528, 21.83], [-3.196, -3.178, 21.61]]}}, {"contact_face": "(111)", "contact_strains_percent": [6.2, 1.7], "area_angstrom2": 57.1, "formula": "C180O18Pd18Sn20", "electron_barrier_eV": 2.73, "hole_barrier_eV": 2.57, "interface_energy_J_per_m2": -1.0, "k_mesh": [4, 4, 1], "largest_force_eV_per_angstrom": 0.291, "relaxation_settled": true, "thickest_mixed_layer_angstrom": 0.0, "contact_atoms": 38, "contact_atoms_over_3.6_angstrom_from_the_semiconductors": 36, "structure_from_the_learned_potential": {"lattice_angstrom": [[7.553, 0.0, 0.0], [-2.518, 7.553, 0.0], [-3.746, 1.226, 35.404]], "species": ["Sn", "Sn", "Pd", "Pd", "Pd", "Pd", "Sn", "Sn", "Pd", "Sn", "Sn", "O", "O", "O", "O", "O", "O", "O", "O", "O", "C", "C", "C", "C", "C", "C", "C", "C", "C", "C", "C", "C", "C", "C", "C", "C", "C", "C", "C", "C", "C", "C", "C", "C", "C", "C", "C", "C", "C", "C", "C", "C", "C", "C", "C", "C", "C", "C", "C", "C", "C", "C", "C", "C", "C", "C", "C", "C", "C", "C", "C", "C", "C", "C", "C", "C", "C", "C", "C", "C", "C", "C", "C", "C", "C", "C", "C", "C", "C", "C", "C", "C", "C", "C", "C", "C", "C", "C", "C", "C", "C", "C", "C", "C", "C", "C", "C", "C", "C", "C", "C", "C", "C", "C", "C", "C", "C", "C", "C", "C", "C", "C", "C", "C", "C", "C", "C", "C", "C", "C", "C", "C", "C", "C", "C", "C", "C", "C", "C", "C", "C", "C", "C", "C", "C", "C", "C", "C", "C", "C", "C", "C", "C", "C", "C", "C", "C", "C", "C", "C", "C", "C", "C", "C", "C", "C", "C", "C", "C", "C", "C", "C", "C", "C", "C", "C", "C", "C", "C", "C", "C", "C", "C", "C", "C", "C", "C", "C", "C", "C", "C", "C", "C", "C", "C", "C", "C", "C", "C", "C", "O", "O", "O", "O", "O", "O", "O", "O", "O", "Sn", "Sn", "Sn", "Pd", "Sn", "Pd", "Pd", "Pd", "Pd", "Sn", "Sn", "Pd", "Sn", "Sn", "Pd", "Pd", "Sn", "Pd", "Sn", "Sn", "Pd", "Sn", "Pd", "Pd", "Sn", "Pd", "Sn"], "cartesian_positions_angstrom": [[3.198, 6.126, -13.413], [5.064, 2.571, -13.192], [7.351, 0.723, -13.407], [0.862, 5.759, -11.743], [3.576, 5.709, -10.818], [-0.275, 3.028, -11.665], [2.151, 3.44, -10.798], [-1.476, 5.109, -10.618], [4.615, 2.594, -10.591], [-0.792, 0.722, -10.647], [3.751, 0.095, -9.92], [2.462, -0.0, -8.361], [5.072, -0.027, -8.361], [-2.501, 7.524, -8.288], [3.772, 5.084, -7.908], [1.27, 2.469, -7.916], [1.262, 5.06, -7.924], [6.3, 2.48, -7.91], [-1.253, 5.077, -7.916], [3.797, 2.487, -7.918], [2.932, -0.001, -7.093], [5.025, 5.049, -7.1], [4.622, -0.005, -7.089], [0.021, 5.043, -7.09], [0.001, 2.506, -7.094], [2.507, 5.05, -7.079], [2.519, 2.503, -7.086], [5.038, 2.509, -7.079], [-2.51, 7.555, -7.092], [0.003, 3.776, -6.236], [0.04, 6.29, -6.231], [5.039, 3.784, -6.234], [-0.0, 1.255, -6.243], [2.516, 3.775, -6.236], [2.56, 1.258, -6.23], [5.036, 6.296, -6.24], [4.996, 1.259, -6.226], [2.473, 6.295, -6.217], [1.271, 1.242, -5.354], [3.762, 6.313, -5.352], [-1.244, 6.313, -5.354], [6.282, 1.242, -5.351], [6.295, 3.782, -5.342], [3.774, 3.78, -5.34], [1.26, 3.773, -5.336], [1.256, 6.261, -5.297], [3.78, 1.288, -5.303], [-1.256, 5.045, -4.456], [1.264, 2.512, -4.454], [6.29, 2.517, -4.459], [-1.255, 7.554, -4.455], [3.771, 5.04, -4.457], [3.774, 7.552, -4.453], [1.26, 5.025, -4.429], [3.779, 2.526, -4.433], [3.776, 0.001, -4.434], [2.518, 0.0, -3.561], [2.518, 2.518, -3.561], [2.518, 5.036, -3.561], [5.036, 0.0, -3.561], [5.036, 2.518, -3.561], [5.036, 5.036, -3.561], [7.553, 0.0, -3.561], [0.0, 2.518, -3.561], [0.0, 5.036, -3.561], [2.518, 1.259, -2.67], [2.518, 3.777, -2.67], [2.518, 6.294, -2.67], [5.036, 1.259, -2.67], [5.036, 3.777, -2.67], [5.036, 6.294, -2.67], [0.0, 1.259, -2.67], [0.0, 3.777, -2.67], [0.0, 6.294, -2.67], [1.259, 6.294, -1.78], [3.777, 1.259, -1.78], [3.777, 3.777, -1.78], [3.777, 6.294, -1.78], [6.294, 1.259, -1.78], [6.294, 3.777, -1.78], [-1.259, 6.294, -1.78], [1.259, 1.259, -1.78], [1.259, 3.777, -1.78], [1.259, 7.553, -0.89], [3.777, 2.518, -0.89], [3.777, 5.036, -0.89], [3.777, 7.553, -0.89], [6.294, 2.518, -0.89], [-1.259, 5.036, -0.89], [-1.259, 7.553, -0.89], [1.259, 2.518, -0.89], [1.259, 5.036, -0.89], [2.518, 5.036, 0.0], [5.036, 0.0, 0.0], [5.036, 2.518, 0.0], [5.036, 5.036, 0.0], [7.553, 0.0, 0.0], [0.0, 2.518, 0.0], [0.0, 5.036, 0.0], [2.518, 0.0, 0.0], [2.518, 2.518, 0.0], [2.518, 6.294, 0.89], [5.036, 1.259, 0.89], [5.036, 3.777, 0.89], [5.036, 6.294, 0.89], [0.0, 1.259, 0.89], [0.0, 3.777, 0.89], [0.0, 6.294, 0.89], [2.518, 1.259, 0.89], [2.518, 3.777, 0.89], [3.777, 3.777, 1.78], [3.777, 6.294, 1.78], [6.294, 1.259, 1.78], [6.294, 3.777, 1.78], [-1.259, 6.294, 1.78], [1.259, 1.259, 1.78], [1.259, 3.777, 1.78], [1.259, 6.294, 1.78], [3.777, 1.259, 1.78], [3.777, 5.036, 2.67], [3.777, 7.553, 2.67], [6.294, 2.518, 2.67], [-1.259, 5.036, 2.67], [-1.259, 7.553, 2.67], [1.259, 2.518, 2.67], [1.259, 5.036, 2.67], [1.259, 7.553, 2.67], [3.777, 2.518, 2.67], [5.036, 2.518, 3.561], [5.036, 5.036, 3.561], [7.553, 0.0, 3.561], [0.0, 2.518, 3.561], [0.0, 5.036, 3.561], [2.518, 0.0, 3.561], [2.518, 2.518, 3.561], [2.518, 5.036, 3.561], [5.036, 0.0, 3.561], [2.522, 6.295, 4.448], [5.038, 3.776, 4.445], [5.039, 1.258, 4.449], [0.003, 1.259, 4.45], [5.034, 6.294, 4.45], [0.001, 6.293, 4.448], [2.517, 3.779, 4.449], [-0.004, 3.777, 4.452], [2.522, 1.259, 4.451], [3.78, 3.782, 5.332], [1.262, 6.298, 5.33], [1.26, 1.258, 5.34], [3.781, 1.259, 5.338], [1.256, 3.775, 5.334], [3.781, 6.298, 5.338], [-1.261, 6.291, 5.336], [6.298, 1.263, 5.338], [6.292, 3.776, 5.339], [1.258, 5.041, 6.221], [1.26, 2.52, 6.227], [3.776, 2.524, 6.224], [3.777, 5.042, 6.221], [-1.256, 7.542, 6.222], [1.264, 7.55, 6.221], [-1.26, 5.029, 6.236], [6.299, 0.009, 6.232], [6.295, 2.519, 6.23], [2.519, 5.051, 7.096], [2.522, 2.522, 7.094], [0.005, 7.541, 7.096], [0.004, 2.521, 7.121], [5.028, 5.034, 7.127], [5.031, 2.524, 7.121], [0.002, 5.026, 7.124], [5.035, 0.011, 7.125], [0.006, 0.01, 7.12], [2.521, 3.808, 7.963], [2.52, 1.23, 7.961], [0.003, 6.289, 8.007], [0.016, 3.76, 8.024], [5.035, 6.298, 8.009], [2.519, 6.302, 8.008], [5.024, 3.766, 8.023], [0.016, 1.28, 8.018], [5.027, 1.283, 8.019], [1.306, 3.776, 8.89], [1.302, 1.263, 8.883], [3.737, 1.26, 8.887], [6.296, 3.775, 8.914], [3.735, 3.775, 8.894], [1.262, 6.294, 8.905], [-1.257, 6.296, 8.904], [6.299, 1.264, 8.91], [3.78, 6.301, 8.908], [1.678, 2.518, 9.75], [1.268, 0.016, 9.746], [3.779, 0.016, 9.75], [6.293, 2.518, 9.767], [1.273, 5.022, 9.753], [-1.252, 5.025, 9.765], [3.772, 5.025, 9.754], [6.302, 0.018, 9.765], [3.363, 2.515, 9.751], [0.012, 4.998, 10.579], [0.013, 0.036, 10.58], [5.039, 0.054, 10.58], [5.04, 4.982, 10.579], [2.523, 0.044, 10.578], [2.524, 5.005, 10.593], [6.285, 2.552, 10.966], [1.208, 2.522, 11.017], [3.826, 2.512, 11.022], [2.517, 2.431, 12.541], [6.548, 1.484, 13.4], [5.918, 5.002, 13.546], [-1.105, 7.7, 13.67], [1.312, 6.534, 13.456], [3.754, 6.483, 14.349], [4.051, 1.632, 14.733], [1.95, 4.036, 14.603], [6.647, 3.213, 15.694], [1.424, 1.597, 15.89], [4.129, 4.232, 16.125], [5.639, 6.542, 16.394], [5.813, 0.583, 16.52], [0.537, 5.465, 16.329], [0.695, 7.913, 17.481], [1.927, 3.511, 17.754], [6.755, 3.123, 18.518], [4.509, 4.856, 18.762], [-1.534, 7.128, 18.984], [1.894, 5.845, 19.184], [5.871, 0.518, 19.236], [3.617, 2.237, 19.388], [0.836, 1.934, 20.355], [-0.353, 5.028, 20.51], [4.613, 4.944, 21.456], [2.23, 6.459, 21.798], [6.196, 1.236, 21.899]]}, "structure_relaxed_in_r2scan": {"lattice_angstrom": [[7.553, 0.0, 0.0], [-2.518, 7.553, 0.0], [-3.879, 1.453, 35.726]], "species": ["Sn", "Sn", "Pd", "Pd", "Pd", "Pd", "Sn", "Sn", "Pd", "Sn", "Sn", "O", "O", "O", "O", "O", "O", "O", "O", "O", "C", "C", "C", "C", "C", "C", "C", "C", "C", "C", "C", "C", "C", "C", "C", "C", "C", "C", "C", "C", "C", "C", "C", "C", "C", "C", "C", "C", "C", "C", "C", "C", "C", "C", "C", "C", "C", "C", "C", "C", "C", "C", "C", "C", "C", "C", "C", "C", "C", "C", "C", "C", "C", "C", "C", "C", "C", "C", "C", "C", "C", "C", "C", "C", "C", "C", "C", "C", "C", "C", "C", "C", "C", "C", "C", "C", "C", "C", "C", "C", "C", "C", "C", "C", "C", "C", "C", "C", "C", "C", "C", "C", "C", "C", "C", "C", "C", "C", "C", "C", "C", "C", "C", "C", "C", "C", "C", "C", "C", "C", "C", "C", "C", "C", "C", "C", "C", "C", "C", "C", "C", "C", "C", "C", "C", "C", "C", "C", "C", "C", "C", "C", "C", "C", "C", "C", "C", "C", "C", "C", "C", "C", "C", "C", "C", "C", "C", "C", "C", "C", "C", "C", "C", "C", "C", "C", "C", "C", "C", "C", "C", "C", "C", "C", "C", "C", "C", "C", "C", "C", "C", "C", "C", "C", "C", "C", "C", "C", "C", "C", "O", "O", "O", "O", "O", "O", "O", "O", "O", "Sn", "Sn", "Sn", "Pd", "Sn", "Pd", "Pd", "Pd", "Pd", "Sn", "Sn", "Pd", "Sn", "Sn", "Pd", "Pd", "Sn", "Pd", "Sn", "Sn", "Pd", "Sn", "Pd", "Pd", "Sn", "Pd", "Sn"], "cartesian_positions_angstrom": [[3.362, 5.961, -13.453], [4.963, 2.385, -13.376], [7.234, 0.769, -13.721], [0.839, 5.809, -11.864], [3.479, 5.734, -10.78], [-0.252, 3.044, -11.902], [2.165, 3.455, -11.033], [-1.543, 5.151, -10.942], [4.641, 2.613, -10.766], [-0.823, 0.714, -10.986], [3.787, 0.116, -10.022], [2.492, 0.007, -8.386], [5.081, 0.0, -8.368], [-2.478, 7.558, -8.296], [3.769, 5.09, -7.91], [1.266, 2.47, -7.909], [1.261, 5.057, -7.93], [6.292, 2.474, -7.903], [-1.252, 5.076, -7.918], [3.784, 2.493, -7.923], [2.926, 0.002, -7.126], [5.037, 5.051, -7.104], [4.635, 0.001, -7.115], [0.015, 5.047, -7.1], [-0.0, 2.505, -7.1], [2.505, 5.051, -7.093], [2.523, 2.507, -7.094], [5.03, 2.502, -7.092], [-2.512, 7.559, -7.106], [0.005, 3.776, -6.242], [0.046, 6.299, -6.242], [5.032, 3.779, -6.243], [-0.003, 1.258, -6.238], [2.517, 3.777, -6.236], [2.561, 1.251, -6.238], [5.038, 6.301, -6.242], [4.994, 1.255, -6.23], [2.476, 6.301, -6.232], [1.273, 1.244, -5.357], [3.765, 6.313, -5.356], [-1.239, 6.309, -5.36], [6.278, 1.248, -5.352], [6.294, 3.778, -5.348], [3.778, 3.787, -5.338], [1.26, 3.773, -5.335], [1.259, 6.268, -5.306], [3.776, 1.292, -5.307], [-1.254, 5.042, -4.458], [1.263, 2.508, -4.455], [6.293, 2.515, -4.455], [-1.255, 7.551, -4.456], [3.773, 5.049, -4.455], [3.773, 7.556, -4.456], [1.257, 5.029, -4.433], [3.775, 2.531, -4.435], [3.776, 0.005, -4.437], [2.518, 0.0, -3.561], [2.518, 2.518, -3.561], [2.518, 5.036, -3.561], [5.036, 0.0, -3.561], [5.036, 2.518, -3.561], [5.036, 5.036, -3.561], [7.553, 0.0, -3.561], [0.0, 2.518, -3.561], [0.0, 5.036, -3.561], [2.518, 1.259, -2.67], [2.518, 3.777, -2.67], [2.518, 6.294, -2.67], [5.036, 1.259, -2.67], [5.036, 3.777, -2.67], [5.036, 6.294, -2.67], [0.0, 1.259, -2.67], [0.0, 3.777, -2.67], [0.0, 6.294, -2.67], [1.259, 6.294, -1.78], [3.777, 1.259, -1.78], [3.777, 3.777, -1.78], [3.777, 6.294, -1.78], [6.294, 1.259, -1.78], [6.294, 3.777, -1.78], [-1.259, 6.294, -1.78], [1.259, 1.259, -1.78], [1.259, 3.777, -1.78], [1.259, 7.553, -0.89], [3.777, 2.518, -0.89], [3.777, 5.036, -0.89], [3.777, 7.553, -0.89], [6.294, 2.518, -0.89], [-1.259, 5.036, -0.89], [-1.259, 7.553, -0.89], [1.259, 2.518, -0.89], [1.259, 5.036, -0.89], [2.518, 5.036, 0.0], [5.036, 0.0, 0.0], [5.036, 2.518, 0.0], [5.036, 5.036, 0.0], [7.553, 0.0, 0.0], [0.0, 2.518, 0.0], [0.0, 5.036, 0.0], [2.518, 0.0, 0.0], [2.518, 2.518, 0.0], [2.518, 6.294, 0.89], [5.036, 1.259, 0.89], [5.036, 3.777, 0.89], [5.036, 6.294, 0.89], [0.0, 1.259, 0.89], [0.0, 3.777, 0.89], [0.0, 6.294, 0.89], [2.518, 1.259, 0.89], [2.518, 3.777, 0.89], [3.777, 3.777, 1.78], [3.777, 6.294, 1.78], [6.294, 1.259, 1.78], [6.294, 3.777, 1.78], [-1.259, 6.294, 1.78], [1.259, 1.259, 1.78], [1.259, 3.777, 1.78], [1.259, 6.294, 1.78], [3.777, 1.259, 1.78], [3.777, 5.036, 2.67], [3.777, 7.553, 2.67], [6.294, 2.518, 2.67], [-1.259, 5.036, 2.67], [-1.259, 7.553, 2.67], [1.259, 2.518, 2.67], [1.259, 5.036, 2.67], [1.259, 7.553, 2.67], [3.777, 2.518, 2.67], [5.036, 2.518, 3.561], [5.036, 5.036, 3.561], [7.553, 0.0, 3.561], [0.0, 2.518, 3.561], [0.0, 5.036, 3.561], [2.518, 0.0, 3.561], [2.518, 2.518, 3.561], [2.518, 5.036, 3.561], [5.036, 0.0, 3.561], [2.521, 6.295, 4.451], [5.032, 3.778, 4.452], [5.034, 1.257, 4.454], [-0.001, 1.258, 4.453], [5.034, 6.294, 4.453], [-0.003, 6.292, 4.45], [2.516, 3.777, 4.449], [-0.001, 3.777, 4.452], [2.516, 1.259, 4.449], [3.775, 3.778, 5.339], [1.258, 6.293, 5.334], [1.258, 1.257, 5.34], [3.774, 1.259, 5.34], [1.258, 3.775, 5.338], [3.779, 6.297, 5.344], [-1.262, 6.294, 5.343], [6.294, 1.259, 5.347], [6.292, 3.775, 5.344], [1.257, 5.037, 6.225], [1.262, 2.517, 6.227], [3.774, 2.518, 6.226], [3.776, 5.042, 6.229], [-1.264, 7.548, 6.23], [1.258, 7.547, 6.224], [-1.264, 5.03, 6.236], [6.294, 0.005, 6.241], [6.294, 2.518, 6.238], [2.516, 5.045, 7.105], [2.518, 2.519, 7.108], [-0.002, 7.543, 7.105], [0.007, 2.513, 7.125], [5.029, 5.032, 7.132], [5.028, 2.518, 7.127], [0.001, 5.03, 7.126], [5.029, 0.006, 7.129], [0.002, 0.002, 7.133], [2.516, 3.807, 7.977], [2.517, 1.229, 7.975], [0.001, 6.288, 8.015], [0.015, 3.759, 8.026], [5.032, 6.293, 8.024], [2.513, 6.297, 8.013], [5.02, 3.761, 8.032], [0.014, 1.273, 8.032], [5.02, 1.274, 8.028], [1.303, 3.772, 8.906], [1.303, 1.258, 8.904], [3.731, 1.264, 8.904], [6.296, 3.773, 8.913], [3.73, 3.77, 8.908], [1.258, 6.295, 8.91], [-1.26, 6.291, 8.91], [6.293, 1.262, 8.913], [3.77, 6.294, 8.913], [1.662, 2.514, 9.78], [1.262, 0.008, 9.769], [3.767, 0.012, 9.764], [6.295, 2.518, 9.779], [1.267, 5.024, 9.766], [-1.263, 5.022, 9.77], [3.77, 5.021, 9.771], [6.292, 0.012, 9.769], [3.362, 2.514, 9.788], [0.003, 4.996, 10.577], [-0.002, 0.048, 10.576], [5.026, 0.045, 10.583], [5.031, 4.992, 10.584], [2.518, 0.031, 10.599], [2.514, 5.001, 10.602], [6.285, 2.529, 10.973], [1.207, 2.517, 11.032], [3.806, 2.512, 11.046], [2.505, 2.48, 12.616], [6.672, 1.363, 13.672], [6.447, 4.893, 13.686], [-0.912, 7.712, 13.849], [1.596, 6.665, 13.586], [4.091, 6.291, 14.285], [4.053, 1.81, 14.873], [2.026, 4.089, 14.653], [6.816, 3.092, 15.959], [1.558, 1.592, 16.082], [4.302, 4.266, 16.134], [5.621, 6.663, 16.569], [5.789, 0.527, 16.583], [0.49, 5.5, 16.329], [0.751, 7.775, 17.667], [1.995, 3.705, 17.659], [6.934, 3.141, 18.748], [4.625, 4.736, 18.764], [-1.592, 7.157, 19.133], [1.889, 5.833, 19.285], [5.811, 0.607, 19.313], [3.448, 2.243, 19.388], [0.629, 1.756, 20.77], [-0.484, 5.19, 20.692], [4.519, 4.728, 21.458], [2.264, 6.298, 21.869], [5.833, 1.206, 21.978]]}}], "notes_on_the_results": {"notes": ["the search could add or remove atoms at the chemical potentials given, as if from a reservoir, and the interface energy includes what that gained; had the two crystals been their only source, with pure elements left over, the same cells would give −0.89 J/m², or less if those elements reacted in turn"]}, "run_times": ["structure search with the learned potential PET-MAD, 2 runs (236 atoms): 1,661 to 2,014 s each on 16 vCPUs (AMD EPYC).", "r²SCAN relaxation in our DFT code, 2 runs (236 atoms): 370 to 544 s each on 16 vCPUs (AMD EPYC, Intel Xeon).", "r²SCAN single point in our DFT code, 2 runs (236 atoms): 964 to 3,243 s each on 16 vCPUs (Intel Xeon)."]}